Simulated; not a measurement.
{"formula": "InP", "space_group": "P6_3mc", "property": "relaxed structure and formation energy", "method": {"name": "r²SCAN+rVV10", "program": "dft", "known_error": "On compounds with a large volume per atom in our tests, it missed measured formation enthalpies by 0.06 eV per atom and volumes by 1.7% on average. Its competing phases and elements may have used one too. Put on one zero, their energies agreed within 0.13 meV per atom in nine of ten, but about one magnetic run in fifty ended in another state."}, "notes": ["A learned potential took the relaxation's first steps, and DFT finished it. No distortion of lower symmetry was looked for, except any that an order of spins or orbitals brings, so the crystal may be unstable against one.", "The hull is built from a list of measured and predicted phases of these elements, in the same method. Most of those were relaxed by a learned potential and then loosely by DFT, which in a few left the potential's cell as it was.", "The formation energy is relative to fcc In and black P (measured enthalpies usually start from red P or else from white P, which lies higher).", "The relaxed crystal is itself among the listed phases, one from the Materials Project.", "The gap in r²SCAN+rVV10 is typically 20 to 30% too narrow, by our tests."], "values": {"formation_energy_eV_per_atom": -0.348, "energy_above_hull_meV_per_atom": 0, "cohesive_energy_eV_per_atom": 3.44, "band_gap_eV": 1.13, "gap_is_direct": true, "least_direct_gap_eV": 1.13, "density_g_per_cm3": 4.75, "volume_Å3_per_atom": 25.49, "magnetic_order": "none", "dimensions_of_bonding": 3, "is_polar": true, "nearest_neighbours_Å": {"In–P": 2.55}, "neighbours": {"In": "4 P at 2.55 Å [InP₄ tetrahedron]", "P": "4 In at 2.55 Å"}, "lowest_mixture_of_other_formulas": [{"formula": "InP3", "space_group": "R-3m", "share_of_atoms": 0.667, "formation_energy_eV_per_atom": -0.152, "structure_is_from": "the Materials Project"}, {"formula": "In", "share_of_atoms": 0.333}], "energy_above_that_mixture_meV_per_atom": -247}, "measured": ["Measured on InP (P63mc): band gap 1.42 eV (nanostructure, 300 K, photoluminescence).", "Measured on InP (F-43m): cohesive energy 630 kJ/mol, or 3.26 eV per atom (heats of formation).", "Measured on InP (zincblende, F-43m): cohesive energy 3.36 eV per atom.", "Measured on InP (F-43m): cohesive energy 3.48 eV per atom.", "Measured on InP (F-43m): density 4.79 g/cm³ (300 K).", "Measured on InP (F-43m): density 4.79 g/cm³ (theoretical density).", "Measured on InP (cubic, F-43m): formation enthalpy -85 kJ/mol.", "Measured on InP (F-43m): formation enthalpy -88.7 kJ/mol, or -0.46 eV/atom (298 K).", "Measured on InP (F-43m): formation enthalpy -70.2 kJ/mol (give or take 0.023, from red phosphorus, at 298 K, by solution calorimetry in liquid tin).", "Measured on InP (F-43m): volume 25.27 Å³/atom (diffraction).", "Measured on InP (F-43m): volume 25.03 Å³/atom (diffraction).", "Measured on InP (F-43m): volume 25.41 Å³/atom (diffraction)."], "structure": {"cell": {"a": 4.155, "c": 6.82}, "sites": [["In", "2b", "1/3", "2/3", 0], ["P", "2b", "1/3", "2/3", 0.3745]], "relaxed_in": "r²SCAN+rVV10", "before_relaxation": {"source": "a calculated one from the Open Quantum Materials Database", "space_group": "P6_3mc", "cell": {"a": 4.204, "c": 6.912}, "sites": [["In", "2b", "1/3", "2/3", 0], ["P", "2b", "1/3", "2/3", 0.3741]]}}, "notes_on_the_results": {"notes": ["Through its 4 P, In shares corners with 12 In (In–P–In 109 to 110°).", "Another structure of this formula, a measured one (COD 9008852) in space group F-43m, lies 5 meV per atom below the crystal, which counts as a tie, and has nearly the same volume.", "No moments survive from a start with parallel spins.", "The band gap is direct, at Γ."]}, "run_times": {"relaxation_and_ground_state": ["r²SCAN+rVV10 single point, 2 runs (4 atoms): 7 s (144 k-points, spin-polarised) and 7 s (486 k-points) on 4 vCPUs (Intel Xeon).", "r²SCAN+rVV10 relaxation (4 atoms, 144 k-points, 4 steps): 11 s on 4 vCPUs (AMD EPYC 7R43).", "r²SCAN+rVV10 single point with band energies, 2 runs (4 atoms, 144 k-points): 7 s (bands at 3 k-points) and 8 s (bands at 64 k-points) on 4 vCPUs.", "Together these used 2.7 vCPU-minutes."]}}